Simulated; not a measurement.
{"formula": "C8H6CuN3", "space_group": "P2_1/c", "property": "effective masses", "method": {"name": "r²SCAN+rVV10 without spin–orbit coupling or phonons, as the bare bands' conductivity masses, averaged over each edge's carriers at 300 K", "program": "The DFT code and BoltzTraP2 26.3.1"}, "notes": ["A carrier's mass is the harmonic mean over directions.", "The distance to the next band is the least at one k-point, among the states within 0.1 eV of the edge.", "Values are capped at 50 mₑ. A heavier mass is only rough, and the interpolation's noise can make it far too light.", "Coordinates of k are in the reciprocal axes of the conventional cell.", "The remaining notes are on the crystal's structure and ground state.", "The gap in r²SCAN+rVV10 is typically 20 to 30% too narrow, by our tests."], "caution": "Some of these results are doubtful; see the notes after them.", "values": {"electron_mass_mₑ": 3.2, "electron_masses_by_direction_mₑ": {"at 22° from [101]": 2.4, "along b": 2.4, "at 14° from [10−1]": 9.6}, "electron_mass_within_layers_mₑ": 3.8, "electron_density_of_states_mass_mₑ": 3.4, "effective_density_of_conduction_states_at_300_K_per_cm3": 1.6e+20, "conduction_bottom_at": "Γ", "distance_to_the_next_conduction_band_eV": 0.03, "hole_mass_mₑ": 6.2, "hole_masses_by_direction_mₑ": {"at 2° from a": 2.3, "at 2° from the normal to the ab plane": 40, "along b": "over 50"}, "hole_mass_within_layers_mₑ": 4.3, "hole_density_of_states_mass_mₑ": 10, "effective_density_of_valence_states_at_300_K_per_cm3": 8.1e+20, "valence_top_at": "zone-boundary point k = (0.5, 0, 0)", "distance_to_the_next_valence_band_eV": 0.0}, "structure": {"cell": {"a": 5.902, "b": 12.58, "c": 10.625, "beta": 120.73}, "sites": [["Cu", "4e", 0.1005, 0.056, 0.2292], ["C", "4e", 0.0731, 0.2439, 0.8751], ["C", "4e", 0.1661, 0.1634, 0.9773], ["C", "4e", 0.1992, 0.0586, 0.6765], ["C", "4e", 0.4039, 0.7, 0.4797], ["C", "4e", 0.4365, 0.1397, 0.0558], ["C", "4e", 0.4401, 0.0645, 0.6852], ["C", "4e", 0.4604, 0.5574, 0.3345], ["C", "4e", 0.4855, 0.2212, 0.4155], ["N", "4e", 0.2112, 0.5181, 0.2702], ["N", "4e", 0.2277, 0.1974, 0.3432], ["N", "4e", 0.3946, 0.0086, 0.2154], ["H", "4e", 0.0283, 0.1161, 0.9924], ["H", "4e", 0.0233, 0.1049, 0.611], ["H", "4e", 0.1357, 0.7377, 0.1866], ["H", "4e", 0.1927, 0.6868, 0.4236], ["H", "4e", 0.393, 0.6727, 0.1114], ["H", "4e", 0.5028, 0.1159, 0.6275]], "relaxed_in": "r²SCAN+rVV10", "starting_structure": "a measured one from the Crystallography Open Database"}, "ground_state": {"method": "r²SCAN+rVV10", "program": "dft", "energy_above_hull_meV_per_atom": 205, "magnetic_order": "none"}, "notes_on_the_results": {"notes": ["Holes, whose edge lies at the zone-boundary point k = (0.5, 0, 0): 2.27 mₑ at 2° from a, 40.0 at 2° from the normal to the ab plane and 53 along b, with a harmonic mean of 6.19. Within the layers the mass runs from 2.27 mₑ at 2° from a to 40.0 at 2° from the normal to the ab plane, with a harmonic mean of 4.29. Their density-of-states mass, with all bands and valleys, is 10.1 mₑ. At the edge's own wavevector, the next band lies 0.01 eV lower. Among the states within 0.1 eV of the edge, that vertical distance falls to zero.", "The gap of these bands, 1.43 eV, is well under HSE06's with spin–orbit coupling, 2.54, so their edges may be other states than the real ones, or have other shapes.", "The remaining notes are on the crystal's structure and ground state.", "Its volume ends 7% smaller than in the measured structure from which it began. The calculation leaves out thermal and zero-point expansion."], "on_the_method": {"known_error": "We have no test on bands as narrow as its electrons' and holes', whose masses depend strongly on the functional, and whose real carriers often hop as small polarons."}}, "run_times": {"this_property": ["r²SCAN+rVV10 single point with band energies, 6 runs (72 atoms, 20 k-points): from 10 s (bands at 1 k-point) to 1.7 min (bands at 320 k-points) on 16 vCPUs (AMD EPYC), summing to 5.3 min.", "BoltzTraP2, band interpolation and Boltzmann transport (72 atoms, 8 bands, 424 irreducible k-points): 3 s on 4 vCPUs (Intel Xeon).", "Together these used 84 vCPU-minutes."]}}